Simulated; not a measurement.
{"formula": "CuCrHfS4", "space_group": "Cm", "property": "lattice thermal conductivity", "of": {"temperature_K": 300}, "method": {"name": "the phonons' Boltzmann equation with three-phonon, four-phonon and isotope scattering but none by spins, and wave-like tunnelling between branches, on forces from r²SCAN", "program": "The DFT code, phono3py 4.13 and FourPhonon 1.3, with our own scripts for the force constants", "known_error": "In our test of r²SCAN near 300 K on 44 crystals that are bonded in three dimensions, it lay typically 13% above single crystals' measured values and 50% above polycrystals', and one in ten was off by a factor of 2. None of those was a metal or a magnet, or held hydrogen."}, "notes": ["The crystal is taken as perfectly ordered, and any mixing of its elements on one kind of site, as in a solid solution, would usually lower the conductivity, and greatly if their masses differ widely.", "The conductivity is a mean over directions, for the perfect lattice as it is at 0 K, whether or not that survives to this temperature.", "The force constants were fitted to the forces in 100 randomly displaced supercells, with Born charges found by perturbation theory with PBEsol+U, on the crystal as relaxed in that, with a U of 2.8 eV on Cr.", "The forces are those of the antiferromagnetic state that was calculated, at 0 K. Heat that the spins carry is left out, and so is their scattering of phonons. That scattering would lower the lattice's part, above all where the spins are disordered. In our test at 300 K, MnF₂, MnO and MnTe, and NiO and Fe₂O₃ with a U, came out at 0.7 to 1.4 times their measured conductivities, but Cr₂O₃ at 3.4 times.", "The strongest bonds set the cubic forces' share, which says little of a loosely held atom.", "The carriers' medians are weighted by the heat that each mode carries, and that of the free path needn't be the product of the other two. These medians follow whichever modes still carry the heat, so more scattering can raise them.", "The carriers' speed along a direction is only its part that way, and the figures that name no direction are of the mean.", "Branches are counted from the lowest at each wavevector.", "The phonons' mesh has 1,530 wavevectors, and a listed mode's share of the heat is that of all its equivalent wavevectors together. The modes nearest Γ also stand for the longer waves that the mesh misses, so their shares, and those of the lowest frequencies, depend on the mesh.", "Tunnelling between branches is in the conductivity, and is left out of the shares of the heat and of the medians.", "The heat capacity and the diffusivity too are the vibrations' alone.", "Wavevectors q are in the reciprocal axes of the conventional cell.", "The values leave out spin–orbit coupling.", "The remaining notes are on the crystal's structure and ground state.", "r²SCAN can choose the wrong magnetic order, or give one to a crystal that really has none."], "caution": "The crystal's structure or ground state is in some doubt; see the notes after the results.", "values": {"conductivity_W_per_m_K": 4.2, "conductivity_by_axis_W_per_m_K": {"a": 2.7, "b": 5.8, "c": 4.2}, "isotopically_pure_conductivity_W_per_m_K": 4.3, "conductivity_in_100_nm_grains_W_per_m_K": 2.3, "conductivity_by_axis_within_one_100_nm_grain_W_per_m_K": {"a": 1.2, "b": 3.7, "c": 2.0}, "frequency_below_which_heat_is_carried_in_100_nm_grains_cm-1": {"50%": 47, "90%": 145}, "percent_of_heat_by_the_lowest_three_branches_in_100_nm_grains": 73, "lattice_thermal_diffusivity_mm2_per_s": 2.2, "isochoric_heat_capacity_MJ_per_m3_K": 1.91, "heat_carriers": {"median_free_path_nm": 84, "median_speed_km_per_s": 2.6, "median_lifetime_ps": 29, "percent_of_heat_capacity_that_carries_half_the_heat": 0.41}, "heat_carriers_along_the_best_direction": {"median_speed_km_per_s": 2.0, "median_lifetime_ps": 19, "percent_of_heat_capacity_that_carries_half_the_heat": 0.55}, "heat_carriers_along_the_worst_direction": {"median_speed_km_per_s": 1.8, "median_lifetime_ps": 62, "percent_of_heat_capacity_that_carries_half_the_heat": 0.09}, "frequency_below_which_heat_is_carried_cm-1": {"50%": 35, "90%": 115}, "percent_of_heat_by_frequency_cm-1": {"0 to 20": 16, "20 to 40": 42, "40 to 60": 21, "60 to 80": 7, "80 to 100": 2, "100 to 120": 3, "120 to 140": 3, "140 to 160": 1, "over 160": 5}, "percent_of_heat_by_branch": {"1": 29, "2": 30, "3": 26, "4": 3, "5": 3, "6": 2, "7 to 21": 8}, "modes_that_carry_the_most_heat": [{"branch": 3, "at": "q = (0, 0, 1/9)", "equivalent_wavevectors": 2, "frequency_cm-1": 30, "speed_km_per_s": 4.8, "lifetime_ps": 94, "percent_of_heat": 4.2}, {"branch": 3, "at": "q = (0, 1/17, 0)", "equivalent_wavevectors": 2, "frequency_cm-1": 29, "speed_km_per_s": 5.1, "lifetime_ps": 53, "percent_of_heat": 2.4}, {"branch": 1, "at": "q = (1/5, 1/17, 0)", "equivalent_wavevectors": 4, "frequency_cm-1": 19, "speed_km_per_s": 2.7, "lifetime_ps": 110, "percent_of_heat": 2.4}, {"branch": 2, "at": "q = (0, 0, 1/9)", "equivalent_wavevectors": 2, "frequency_cm-1": 18, "speed_km_per_s": 2.8, "lifetime_ps": 150, "percent_of_heat": 2.4}, {"branch": 2, "at": "q = (1/5, 1/17, 0)", "equivalent_wavevectors": 4, "frequency_cm-1": 22, "speed_km_per_s": 2.8, "lifetime_ps": 96, "percent_of_heat": 2.2}, {"branch": 3, "at": "q = (1/5, 0, −1/9)", "equivalent_wavevectors": 2, "frequency_cm-1": 33, "speed_km_per_s": 4.3, "lifetime_ps": 68, "percent_of_heat": 2.2}, {"branch": 3, "at": "q = (1/5, 0, 0)", "equivalent_wavevectors": 2, "frequency_cm-1": 25, "speed_km_per_s": 4.4, "lifetime_ps": 65, "percent_of_heat": 2.1}, {"branch": 3, "at": "q = (0, 1/17, 1/9)", "equivalent_wavevectors": 4, "frequency_cm-1": 41, "speed_km_per_s": 4.6, "lifetime_ps": 30, "percent_of_heat": 2.0}], "heat_capacity_weighted_anharmonic_linewidth_percent_of_frequency": 3.1, "cubic_forces_at_classical_thermal_displacements_percent_of_harmonic": 19, "four_phonon_percent_of_heat_carrying_phonons_scattering": 10, "tunnelling_percent_of_conductivity": 3}, "structure": {"cell": {"a": 12.552, "b": 3.58, "c": 6.156, "beta": 98.79}, "sites": [["Cu", "2a", 0, 0, 0], ["Cr", "2a", 0.2176, 0, 0.0652], ["Hf", "2a", 0.712, 0, 0.5598], ["S", "2a", 0.0974, 0, 0.7065], ["S", "2a", 0.3253, 0, 0.4252], ["S", "2a", 0.5968, 0, 0.1838], ["S", "2a", 0.8229, 0, 0.9456]], "relaxed_in": "r²SCAN", "starting_structure": "a calculated one from the Alexandria database"}, "ground_state": {"method": "r²SCAN", "program": "dft", "energy_above_hull_meV_per_atom": 53, "magnetic_order": "antiferromagnetic"}, "notes_on_the_results": {"notes": ["The conductivity would be 12% higher without four-phonon scattering, and unchanged in the relaxation-time approximation.", "Our own correction for the longest sound waves, which phono3py's mesh samples poorly, gives 16% of the conductivity.", "The grains' walls are taken to scatter every phonon. The conductivity in grains includes 0.15 W/(m K) of tunnelling, which was calculated again with the walls' scattering added to the modes' widths. The values by axis within one grain include tunnelling.", "Tunnelling isn't calculated again for the mean values without four-phonon scattering and with one isotope of each element, but is held at 0.15 W/(m K).", "By the fitted force constants, the lowest optical mode at Γ is 67 cm⁻¹, moving the atoms mostly along b, with 60% of its kinetic energy on Cu and 33% on Hf; and the lowest mode of the waves that double the cell, at the zone-boundary point q = (1, 0, 0), is 32 cm⁻¹, moving the atoms mostly along c, with 48% of its kinetic energy on Hf, 27% on S, 12% on Cu and 12% on Cr. Under 40 cm⁻¹ the fit can be off by tens of cm⁻¹, and can hide a weak instability. A mode can be low because its atoms are heavy, so these shares needn't show which atom is held most loosely.", "A separate calculation of its harmonic spectrum, by frozen waves, found no imaginary mode at its own wavevectors.", "The remaining notes are on the crystal's structure and ground state.", "The crystal lies 53 meV per atom above another structure of this formula, one from the Materials Project in space group Imma.", "Without a U, the gap in r²SCAN of a compound with moments on an open d shell can be several times too narrow."]}, "run_times": {"this_property": ["Drawing of randomly displaced supercells: 2 s on 4 vCPUs (AMD EPYC).", "r²SCAN single point, 104 runs (spin-polarised): from 10 s (42 atoms, 2×2×2 k-mesh) to 3.9 min (70 atoms, 18 k-points) on 16 vCPUs, summing to 83 min.", "PBEsol+U single point (14 atoms, 48 k-points, spin-polarised): 25 s on 4 vCPUs (Intel Xeon).", "PBEsol+U single point, 2 runs (14 atoms, spin-polarised): 24 s (144 k-points) and 34 s (192 k-points) on 16 vCPUs (Intel Xeon).", "PBEsol+U relaxation (14 atoms, 81 k-points, spin-polarised, 6 steps): 26 s on 16 vCPUs (Intel Xeon).", "PBEsol+U single point with band energies, 3 runs (14 atoms, 144 k-points, spin-polarised): from 30 s (bands at 26 k-points) to 76 s (bands at 157 k-points) on 16 vCPUs (Intel Xeon), summing to 2.4 min.", "PBEsol+U DFPT permittivity and Born charges with their ground state (14 atoms, 80 k-points, 640-point k-mesh for the density and further k-points of its own for the field's response, spin-polarised): 9.3 min on 32 vCPUs (Intel Xeon).", "phono3py and FourPhonon, phonon Boltzmann transport with three-phonon scattering and randomly sampled four-phonon processes, after a fit of force constants to given forces (7 atoms, 1,530 three-phonon q-points): 6.3 min on 16 vCPUs (AMD EPYC).", "Together these used 30 vCPU-hours."]}}